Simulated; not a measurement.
{"formula": "Ca4SnS5", "space_group": "I4/mmm", "property": "band gap", "method": {"name": "HSE06, without phonons or spin–orbit coupling, but for the values that name the coupling", "program": "dft"}, "notes": ["The change that spin–orbit coupling makes to the gap is from HSE06 made self-consistent with it.", "In our tests on 16 gaps under 4 eV, HSE06 with the coupling was 0.2 eV narrower than measured on average, and it can be 1 eV narrower in an ionic crystal.", "Coordinates of k are in the reciprocal axes of the conventional cell."], "structure": {"cell": {"a": 4.046, "c": 28.675}, "sites": [["Ca", "4e", 0, 0, 0.2008], ["Ca", "4e", 0, 0, 0.3995], ["Sn", "2a", 0, 0, 0], ["S", "2b", 0, 0, 0.5], ["S", "4e", 0, 0, 0.1016], ["S", "4e", 0, 0, 0.2998]], "relaxed_in": "r²SCAN", "starting_structure": "a calculated one, made by putting other elements into a structure from the Materials Project or the Crystallography Open Database and relaxing it with the learned potential PET-OMat"}, "values": {"band_gap_eV": 0.76, "gap_type": "direct", "valence_top_at": "zone-boundary point k = (0.5, 0, 0.5)", "conduction_bottom_at": "zone-boundary point k = (0.5, 0, 0.5)", "least_direct_gap_eV": 0.76, "band_gap_with_spin_orbit_eV": 0.71, "least_direct_gap_with_spin_orbit_eV": 0.71}, "ground_state": {"method": "r²SCAN", "program": "dft", "energy_above_hull_meV_per_atom": 28, "band_gap_eV": 0.57, "band_gap_with_spin_orbit_eV": 0.52, "magnetic_order": "none"}, "notes_on_the_results": {"on_the_method": {"known_error": "In our tests on 27 semiconductors to which it gave under 1 eV, HSE06 missed the measured gap by 0.2 eV on average."}}, "run_times": {"this_property": ["HSE06 single point with band energies, 2 runs (10 atoms): 14 s (25 k-points, bands at 1 k-point) and 26 s (81 k-points, bands at 4 k-points) on 16 vCPUs (AMD EPYC).", "HSE06+SOC single point with band energies (10 atoms, 25 k-points, bands at 1 k-point): 70 s on 16 vCPUs (AMD EPYC).", "Together these used 29 vCPU-minutes."]}}